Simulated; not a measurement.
{"formula": "PbAmI4", "space_group": "C2/m", "property": "relaxed structure and formation energy", "method": {"name": "r²SCAN+rVV10", "program": "dft", "known_error": "On compounds of Pa to Cm in our tests, with or without rVV10, it missed over 50 measured formation enthalpies by 0.07 to 0.08 eV per atom and 147 volumes by 2.2% on average."}, "notes": ["DFT took every step of the relaxation. No distortion of lower symmetry was looked for, except any that an order of spins or orbitals brings, so the crystal may be unstable against one.", "The values with spin–orbit coupling rest on a further run, with no atom moved and the spins started along c. All the others leave it out. With Pa to Cm we haven't tested the coupling's effect on the formation energy against measurement, and it can differ much between functionals and between programs.", "The hull is built from a list of measured and predicted phases of these elements, in the same method. Most of those were relaxed by a learned potential and then loosely by DFT, which in a few left the potential's cell as it was.", "In our tests the cohesive energies of Th to Cm missed by up to 1 eV per atom.", "Without spin–orbit coupling, which lowers free atoms of Tl, Pb, Bi and Po, the cohesive energy is too high.", "The density takes Am's mass number as 243.", "A label such as I1 counts that element's sites, in the structure's order.", "Nearly all the compounds of Am from which the hull is built are copies of like elements' compounds, so a missing competing phase is likelier than usual.", "A partly filled 5f shell has several states in r²SCAN, and a calculation can end in one that is up to 0.1 eV per atom above the lowest, with another gap and another ranking of the magnetic orders. In our tests against measurement, r²SCAN bound trivalent americium too weakly, by about 0.8 eV for each Am atom, and tetravalent by 0.4. So it can make americium divalent where it really isn't.", "The moments on americium are the spins alone, without the orbital moment. In trivalent americium, the usual kind, the orbital moment cancels the spin, so americium may really have no moment.", "Americium has no stable isotope, so this crystal is radioactive.", "Its gap is called direct or indirect in the zone of the magnetic cell, which is twice as large as the crystal's primitive cell and folds its bands. r²SCAN puts the filled 5f levels of americium too high and the empty ones too low, so the real gap may be much wider than r²SCAN's, as it was by 1.5 to 2 eV in our tests of three dioxides.", "With spin–orbit coupling a gap in r²SCAN+rVV10 is usually too narrow, so it needn't be nearer the real one than the gap without.", "r²SCAN+rVV10 can choose the wrong magnetic order, or give one to a crystal that really has none."], "caution": "Some of these results are doubtful; see the notes after them.", "values": {"formation_energy_eV_per_atom": -1.172, "energy_above_hull_meV_per_atom": 7, "cohesive_energy_eV_per_atom": 3.1, "band_gap_eV": 0.82, "gap_is_direct": false, "least_direct_gap_eV": 0.85, "density_g_per_cm3": 6.23, "volume_Å3_per_atom": 42.55, "magnetic_order": "antiferromagnetic", "kind_of_order_is_decided_in_this_method": false, "net_moment_μB_per_formula_unit": 0.0, "formation_energy_with_spin_orbit_eV_per_atom": -1.088, "band_gap_with_spin_orbit_eV": 0.0, "dimensions_of_bonding": 2, "is_polar": false, "nearest_neighbours_Å": {"Am–I": 3.22, "Pb–I": 3.24}, "neighbours": {"Pb": "6 I at 3.24 Å [PbI₆ octahedron]", "Am": "6 I (4 at 3.22 and 2 at 3.23 Å) [AmI₆ octahedron]", "I1": "2 Am at 3.22 Å and 1 Pb at 3.24 Å", "I2": "1 Am at 3.23 Å and 2 Pb at 3.24 Å"}, "lowest_mixture_of_other_formulas": [{"formula": "AmI2", "space_group": "Pnma", "share_of_atoms": 0.5, "formation_energy_eV_per_atom": -1.626, "structure_is_by_analogy": true}, {"formula": "PbI2", "space_group": "P6_3mc", "share_of_atoms": 0.5, "formation_energy_eV_per_atom": -0.732, "structure_is_from": "the Materials Project"}], "energy_above_that_mixture_meV_per_atom": 7}, "structure": {"cell": {"a": 16.114, "b": 4.571, "c": 7.96, "beta": 119.44}, "sites": [["Pb", "2a", 0, 0, 0], ["Am", "2d", 0, 0.5, 0.5], ["I", "4i", 0.1317, 0, 0.7973], ["I", "4i", 0.3674, 0, 0.6994]], "relaxed_in": "r²SCAN+rVV10", "before_relaxation": {"source": "a guess, made by putting other elements into another crystal's structure, with its cell estimated from like compounds, by learned potentials and a fit to DFT's volumes", "space_group": "C2/m", "cell": {"a": 17.241, "b": 4.769, "c": 8.297, "beta": 118.62}, "sites": [["Pb", "2a", 0, 0, 0], ["Am", "2d", 0, 0.5, 0.5], ["I", "4i", 0.1189, 0, 0.7858], ["I", "4i", 0.3803, 0, 0.7144]]}}, "notes_on_the_results": {"notes": ["Through its 6 I, Pb shares edges with 2 Pb and 4 Am. Through its 6 I, Am shares edges with 4 Pb and 2 Am.", "The strongest bonds, judged by their lengths, form layers, and the shortest contact between those is I–I at 4.22 Å.", "The formation energy is relative to fcc Pb, double hcp Am (antiferromagnetic in r²SCAN+rVV10, unlike the real metal) and solid I₂.", "The AmI₂ in the mixture lies 5 meV per atom below a measured form, which is in space group P2_1/c (COD 4031505).", "Another structure of this formula, one built by analogy with a form of CaPbI₄, in space group P2/m, is level with the crystal, and has nearly the same volume.", "The relaxed crystal is itself among the listed phases, one built by analogy with a form of CaPbI₄.", "The magnetic order is undecided, since the lowest states are too close to rank with confidence.", "With spin–orbit coupling any gap is at most 0.04 eV."]}, "run_times": {"relaxation_and_ground_state": ["r²SCAN+rVV10 single point, 11 runs (spin-polarised): from 53 s (6 atoms, 72 k-points, light settings) to 80 s (12 atoms, 24 k-points, light settings) on 4 vCPUs (Intel Xeon), summing to 12 min.", "r²SCAN+rVV10 single point, 13 runs (spin-polarised): from 17 s (12 atoms, 36 k-points, light settings) to 2.0 min (24 atoms, 20 k-points, light settings) on 16 vCPUs, summing to 11 min.", "r²SCAN+rVV10 relaxation, 5 runs (spin-polarised): from 52 s (6 atoms, 80 k-points, 2 steps) to 2.3 min (6 atoms, 60 k-points, 9 steps) on 16 vCPUs (Intel Xeon), summing to 7.9 min.", "r²SCAN+rVV10 single point with band energies, 3 runs (12 atoms, spin-polarised): from 46 s (36 k-points, bands at 9 k-points) to 2.1 min (100 k-points, bands at 98 k-points) on 16 vCPUs, summing to 4.1 min.", "r²SCAN+rVV10+SOC single point with band energies (12 atoms, 36 k-points, bands at 9 k-points): 6.0 min on 16 vCPUs (AMD EPYC).", "Together these used 8.7 vCPU-hours."]}}